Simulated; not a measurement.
{"formula": "C22H24N2O18", "space_group": "P-1", "property": "electric field gradients and quadrupole couplings", "method": {"name": "r²SCAN+rVV10", "program": "dft", "known_error": "In our tests on 74 crystals, 83 quadrupole couplings of various elements lay typically 10% from the measured ones, and within 25% four times in five, though small ones can be far off."}, "notes": ["The gradients are for atoms at rest. Vzz is the tensor's principal value of largest size. A coupling is the size of eQVzz/h, for the isotope's tabulated quadrupole moment Q (Stone, IAEA, INDC(NDS)-0833, 2021). A site's number counts its element's sites in the structure's order.", "Our tests had no ²H, and no ¹⁴N in a molecule. Where water or a CH₃, NH₃ or NH₄ group turns, a measured coupling is an average, and can be far smaller.", "The remaining notes are on the crystal's structure and ground state.", "In a crystal of molecules, the gap in r²SCAN+rVV10 was typically 35 to 45% narrower than by G₀W₀ in our tests."], "caution": "Some of these results are doubtful; see the notes after them.", "structure": {"cell": {"a": 7.995, "b": 8.03, "c": 9.617, "alpha": 82.9, "beta": 76.32, "gamma": 74.3}, "sites": [["C", "2i", 0.0292, 0.4802, 0.0711], ["C", "2i", 0.1422, 0.0936, 0.4187], ["C", "2i", 0.2762, 0.4657, 0.451], ["C", "2i", 0.2922, 0.9397, 0.4397], ["C", "2i", 0.3164, 0.9071, 0.5805], ["C", "2i", 0.3989, 0.8395, 0.1781], ["C", "2i", 0.4099, 0.8334, 0.3326], ["C", "2i", 0.4266, 0.3267, 0.4886], ["C", "2i", 0.4493, 0.2946, 0.6291], ["C", "2i", 0.4518, 0.7352, 0.7751], ["C", "2i", 0.4517, 0.7725, 0.6183], ["H", "2i", 0.0031, 0.741, 0.1002], ["H", "2i", 0.0812, 0.5338, 0.8404], ["H", "2i", 0.0714, 0.6453, 0.5274], ["H", "2i", 0.1341, 0.3605, 0.0702], ["H", "2i", 0.137, 0.0128, 0.2391], ["H", "2i", 0.1385, 0.5987, 0.1958], ["H", "2i", 0.1893, 0.0019, 0.9785], ["H", "2i", 0.2089, 0.6356, 0.0199], ["H", "2i", 0.226, 0.9884, 0.6623], ["H", "2i", 0.2789, 0.1337, 0.8854], ["H", "2i", 0.3591, 0.3761, 0.7109], ["H", "2i", 0.4673, 0.2033, 0.0674], ["O", "2i", 0.0742, 0.1139, 0.306], ["O", "2i", 0.0808, 0.2001, 0.5118], ["O", "2i", 0.1763, 0.0849, 0.8963], ["O", "2i", 0.1676, 0.5468, 0.5603], ["O", "2i", 0.2487, 0.8882, 0.1439], ["O", "2i", 0.2606, 0.4988, 0.3262], ["O", "2i", 0.359, 0.6448, 0.8487], ["O", "2i", 0.4542, 0.1835, 0.1769], ["O", "2i", 0.4578, 0.2122, 0.9107], ["N", "2i", 0.0994, 0.623, 0.0988]], "relaxed_in": "r²SCAN+rVV10", "starting_structure": "a measured one from the Crystallography Open Database"}, "values": {"sites": {"C1": {"Vzz_1e21_V_per_m2": 3.4, "asymmetry": 0.38}, "C2": {"Vzz_1e21_V_per_m2": 3.58, "asymmetry": 0.59}, "C3": {"Vzz_1e21_V_per_m2": 3.61, "asymmetry": 0.72}, "C4": {"Vzz_1e21_V_per_m2": 2.22, "asymmetry": 0.66}, "C5": {"Vzz_1e21_V_per_m2": 3.5, "asymmetry": 0.33}, "C6": {"Vzz_1e21_V_per_m2": 3.77, "asymmetry": 0.31}, "C7": {"Vzz_1e21_V_per_m2": 2.34, "asymmetry": 0.45}, "C8": {"Vzz_1e21_V_per_m2": 2.31, "asymmetry": 0.5}, "C9": {"Vzz_1e21_V_per_m2": 3.51, "asymmetry": 0.16}, "C10": {"Vzz_1e21_V_per_m2": 3.77, "asymmetry": 0.64}, "C11": {"Vzz_1e21_V_per_m2": 2.76, "asymmetry": 0.38}, "H1": {"Vzz_1e21_V_per_m2": 2.21, "asymmetry": 0.05, "isotope": "2H", "quadrupole_coupling_size_MHz": 0.152, "highest_NQR_line_MHz": 0.116}, "H2": {"Vzz_1e21_V_per_m2": 2.62, "asymmetry": 0.07, "isotope": "2H", "quadrupole_coupling_size_MHz": 0.181, "highest_NQR_line_MHz": 0.139}, "H3": {"Vzz_1e21_V_per_m2": 2.11, "asymmetry": 0.14, "isotope": "2H", "quadrupole_coupling_size_MHz": 0.146, "highest_NQR_line_MHz": 0.114}, "H4": {"Vzz_1e21_V_per_m2": 2.68, "asymmetry": 0.08, "isotope": "2H", "quadrupole_coupling_size_MHz": 0.185, "highest_NQR_line_MHz": 0.143}, "H5": {"Vzz_1e21_V_per_m2": 1.6, "asymmetry": 0.27, "isotope": "2H", "quadrupole_coupling_size_MHz": 0.11, "highest_NQR_line_MHz": 0.09}, "H6": {"Vzz_1e21_V_per_m2": 2.67, "asymmetry": 0.04, "isotope": "2H", "quadrupole_coupling_size_MHz": 0.185, "highest_NQR_line_MHz": 0.14}, "H7": {"Vzz_1e21_V_per_m2": 3.68, "asymmetry": 0.11, "isotope": "2H", "quadrupole_coupling_size_MHz": 0.254, "highest_NQR_line_MHz": 0.198}, "H8": {"Vzz_1e21_V_per_m2": 2.67, "asymmetry": 0.03, "isotope": "2H", "quadrupole_coupling_size_MHz": 0.185, "highest_NQR_line_MHz": 0.14}, "H9": {"Vzz_1e21_V_per_m2": 2.74, "asymmetry": 0.05, "isotope": "2H", "quadrupole_coupling_size_MHz": 0.189, "highest_NQR_line_MHz": 0.145}, "H10": {"Vzz_1e21_V_per_m2": 3.5, "asymmetry": 0.12, "isotope": "2H", "quadrupole_coupling_size_MHz": 0.242, "highest_NQR_line_MHz": 0.189}, "H11": {"Vzz_1e21_V_per_m2": 2.83, "asymmetry": 0.04, "isotope": "2H", "quadrupole_coupling_size_MHz": 0.195, "highest_NQR_line_MHz": 0.149}, "H12": {"Vzz_1e21_V_per_m2": 1.89, "asymmetry": 0.13, "isotope": "2H", "quadrupole_coupling_size_MHz": 0.13, "highest_NQR_line_MHz": 0.102}, "O1": {"Vzz_1e21_V_per_m2": 11.7, "asymmetry": 0.08, "isotope": "17O", "quadrupole_coupling_size_MHz": 7.22, "highest_NQR_line_MHz": 2.16}, "O2": {"Vzz_1e21_V_per_m2": -13.1, "asymmetry": 0.36, "isotope": "17O", "quadrupole_coupling_size_MHz": 8.12, "highest_NQR_line_MHz": 2.38}, "O3": {"Vzz_1e21_V_per_m2": -13.5, "asymmetry": 0.8, "isotope": "17O", "quadrupole_coupling_size_MHz": 8.35, "highest_NQR_line_MHz": 2.28}, "O4": {"Vzz_1e21_V_per_m2": 12.4, "asymmetry": 0.12, "isotope": "17O", "quadrupole_coupling_size_MHz": 7.66, "highest_NQR_line_MHz": 2.29}, "O5": {"Vzz_1e21_V_per_m2": -11.3, "asymmetry": 0.82, "isotope": "17O", "quadrupole_coupling_size_MHz": 6.98, "highest_NQR_line_MHz": 1.9}, "O6": {"Vzz_1e21_V_per_m2": -14.0, "asymmetry": 0.27, "isotope": "17O", "quadrupole_coupling_size_MHz": 8.64, "highest_NQR_line_MHz": 2.56}, "O7": {"Vzz_1e21_V_per_m2": -13.8, "asymmetry": 0.24, "isotope": "17O", "quadrupole_coupling_size_MHz": 8.56, "highest_NQR_line_MHz": 2.54}, "O8": {"Vzz_1e21_V_per_m2": 12.2, "asymmetry": 0.12, "isotope": "17O", "quadrupole_coupling_size_MHz": 7.58, "highest_NQR_line_MHz": 2.27}, "O9": {"Vzz_1e21_V_per_m2": -11.4, "asymmetry": 0.71, "isotope": "17O", "quadrupole_coupling_size_MHz": 7.08, "highest_NQR_line_MHz": 1.96}, "N": {"Vzz_1e21_V_per_m2": 2.87, "asymmetry": 0.26, "Vzz_axis": "towards a neighbouring C", "isotope": "14N", "quadrupole_coupling_size_MHz": 1.42, "highest_NQR_line_MHz": 1.16}}}, "ground_state": {"method": "r²SCAN+rVV10", "program": "dft", "energy_above_hull_meV_per_atom": 124, "magnetic_order": "none"}, "notes_on_the_results": {"notes": ["By Löwdin's projections, N's p orbital along the axis of Vzz holds 1.26 electrons, and the two across it 1.42 each on average. These counts move charge from anions to cations, so they compare only between sites with like neighbours, and to about 0.03 electron. In our tests an imbalance of under 0.2 electron followed the gradient poorly.", "Where the asymmetry is near 1, Vzz's sign and axis say little."]}, "run_times": {"this_property": ["r²SCAN+rVV10 single point with electric field gradients (66 atoms, 75 k-points): 18 s on 16 vCPUs (AMD EPYC).", "r²SCAN+rVV10 single point (66 atoms, 75 k-points): 67 s on 16 vCPUs (Intel Xeon).", "Together these used 23 vCPU-minutes."]}}